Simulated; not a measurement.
{"material": "Os(0001) on Mo₂N(100) (anti-anatase structure)", "family": "metal films on conducting carbides and nitrides", "design": {"metal": "Os(0001)", "substrate": "Mo2N(100)"}, "interface": "Os(0001) on Mo₂N(100) (anti-anatase structure)", "metal_structure": "hcp", "model": "A clean film on a clean face, at 0 K. It is strained to a common cell with at least six of its atoms to a layer, and never to a smaller one or a multiple of that, even where the two lattices match, so it usually meets the face at many different sites. The work of adhesion is the work to part them, or twice the metal's surface energy if that is less. The contact angle follows from it by the Young–Dupré equation.", "method": "r²SCAN+rVV10 with PAW at 450 eV, in the DFT code. The learned potential PET-MAD searched for the face's reconstruction and the film's placing, and DFT relaxed the lowest that it found, with the ceramic's lower half held and the film's outer layers rigid. There is no dipole correction. Each material's crystal and surface energy, and an insulator's band edges, were calculated once beforehand, and aren't among this design's timed runs.", "check_against_measurements": {"summary": "The work of adhesion was compared with published wetting, mostly read at second hand (Samsonov 1980, Xiao 1996, Nicholas 1998, Frage 2002, and others). Nearly all is of liquid drops, whose works were divided by 0.78, the median ratio of the liquids' measured tensions to the calculated surface energies. Only six pairs on these crystals were scored, too few for a verdict. Changes between Ag, Cu, Co and Ni on TiN were 0.89 J/m² off, against 1.68 for predicting none. The one change of substrate was 2.7 J/m² off, against a single doubtful angle for Co on ZrN, so the least change is supported only for a change of metal. On TiN and TiC, Ag, Cu, Co and Sn came out 0.5 to 1.2 J/m² too high. Pairs that reacted in the laboratory or were disputed were left out, though some are allowed here, such as Co on TiC. The angle was not scored, and the height is unchecked. Those six are all on the rock salt structure. Two that were found later, Cu on Mo₂C and Ag on Ti₂SnC, were missed by 0.1 and 0.2 J/m². The second was calculated to wet fully, so its value is just twice silver's surface energy. The other structures are unchecked, as are films of Sb, Bi and compounds.", "properties": {"work of adhesion": {"bar": "missed, with an error in a change of 1.30 J/m² where at most 0.45 was allowed, on 4 independent changes where 8 were needed", "least_change_taken_as_resolved": "1.5 J/m²"}}}, "work_of_adhesion_J_per_m2": 4.44, "work_to_part_J_per_m2": 4.44, "work_to_part_before_sides_relax_J_per_m2": 5.45, "work_to_part_by_PET_MAD_J_per_m2": 3.56, "given_back_as_sides_relax_J_per_m2": {"film": 0.27, "ceramic": 0.75}, "contact_angle_degrees": 77, "metal_surface_energy_J_per_m2": 3.64, "ceramic_surface_energy_mean_of_both_faces_J_per_m2": 2.39, "first_layer_above_highest_ceramic_atom_angstrom": 2.24, "first_layer_to_nearest_ceramic_atom": {"Os–Mo": {"least_angstrom": 2.49, "mean_angstrom": 2.67, "film_atoms": 21, "film_atoms_near_the_least": 20, "near_means_within_angstrom": 0.35}, "Os–N": {"least_angstrom": 2.21, "mean_angstrom": 3.08, "film_atoms": 21, "film_atoms_near_the_least": 3, "near_means_within_angstrom": 0.35}}, "in_the_top_angstrom_of_a_cell_of_the_bare_face": "2 N and 4 Mo", "area_angstrom2": 134.3, "film_principal_strains": [0.0372, -0.045], "angle_as_laid_between_film_shortest_in_plane_bond_and_face_shortest_repeat_degrees": 0.0, "k_mesh": [3, 2, 1], "crystals": ["Mo₂N is indexed in I41/amd, with a = 4.248 Å, c = 7.903 Å, as DFT relaxed it. It started from the Crystallography Open Database's entry 1541975, which PET-MAD relaxed first."], "structure_relaxed_by_PET_MAD": {"cell_angstrom": [[-8.495, 0.0, 0.0], [-4.248, -15.807, 0.0], [0.0, 0.0, 26.387]], "elements": ["Mo", "Mo", "Mo", "Mo", "Mo", "Mo", "Mo", "Mo", "Mo", "Mo", "Mo", "Mo", "Mo", "Mo", "Mo", "Mo", "N", "N", "N", "N", "N", "N", "N", "N", "Mo", "Mo", "Mo", "Mo", "Mo", "Mo", "Mo", "Mo", "Mo", "Mo", "Mo", "Mo", "Mo", "Mo", "Mo", "Mo", "N", "N", "N", "N", "N", "N", "N", "N", "Mo", "Mo", "Mo", "Mo", "Mo", "Mo", "Mo", "Mo", "Mo", "Mo", "Mo", "Mo", "Mo", "Mo", "Mo", "Mo", "N", "N", "N", "N", "N", "N", "N", "N", "Mo", "Mo", "Mo", "Mo", "Mo", "Mo", "Mo", "Mo", "Mo", "Mo", "Mo", "Mo", "Mo", "Mo", "Mo", "Mo", "N", "N", "N", "N", "N", "N", "N", "N", "Os", "Os", "Os", "Os", "Os", "Os", "Os", "Os", "Os", "Os", "Os", "Os", "Os", "Os", "Os", "Os", "Os", "Os", "Os", "Os", "Os", "Os", "Os", "Os", "Os", "Os", "Os", "Os", "Os", "Os", "Os", "Os", "Os", "Os", "Os", "Os", "Os", "Os", "Os", "Os", "Os", "Os", "Os", "Os", "Os", "Os", "Os", "Os", "Os", "Os", "Os", "Os", "Os", "Os", "Os", "Os", "Os", "Os", "Os", "Os", "Os", "Os", "Os", "Os", "Os", "Os", "Os", "Os", "Os", "Os", "Os", "Os", "Os", "Os", "Os", "Os", "Os", "Os", "Os", "Os", "Os", "Os", "Os", "Os"], "positions_angstrom": [[-10.618, -15.792, 5.732], [-6.37, -15.792, 5.732], [-6.37, -7.889, 5.732], [-2.122, -7.889, 5.732], [-6.371, -3.764, 5.71], [-2.123, -3.764, 5.71], [-6.371, -11.667, 5.71], [-10.619, -11.667, 5.71], [-8.495, -5.934, 5.732], [-4.248, -5.934, 5.732], [-8.495, -13.838, 5.732], [-4.248, -13.838, 5.732], [-8.494, -2.157, 5.711], [-4.247, -2.157, 5.711], [-8.494, -10.06, 5.711], [-4.247, -10.06, 5.711], [-6.372, -5.799, 5.5], [-2.124, -5.799, 5.5], [-6.372, -13.702, 5.5], [-10.62, -13.702, 5.5], [-8.495, -8.026, 5.5], [-4.247, -8.026, 5.5], [-4.247, -0.123, 5.5], [-8.495, -0.123, 5.5], [-8.496, -4.062, 7.729], [-4.248, -4.062, 7.729], [-8.496, -11.965, 7.729], [-4.248, -11.965, 7.729], [-8.496, -7.793, 7.729], [-4.248, -7.793, 7.729], [-8.496, -15.696, 7.729], [-4.248, -15.696, 7.729], [-6.372, -1.866, 7.729], [-2.124, -1.866, 7.729], [-6.372, -9.769, 7.729], [-10.619, -9.769, 7.729], [-6.372, -6.038, 7.729], [-2.124, -6.038, 7.729], [-6.372, -13.941, 7.729], [-10.619, -13.941, 7.729], [-8.496, -1.976, 7.729], [-4.248, -1.976, 7.729], [-8.496, -9.879, 7.729], [-4.248, -9.879, 7.729], [-6.372, -3.952, 7.729], [-2.124, -3.952, 7.729], [-6.372, -11.855, 7.729], [-10.619, -11.855, 7.729], [-6.376, -0.16, 9.965], [-2.12, -0.146, 9.964], [-6.382, -8.058, 9.899], [-10.603, -8.065, 9.901], [-6.334, -3.86, 9.898], [-2.165, -3.87, 9.931], [-6.377, -11.728, 9.875], [-10.599, -11.737, 9.871], [-8.495, -5.759, 9.807], [-4.247, -5.77, 9.868], [-8.492, -13.614, 9.948], [-4.244, -13.675, 9.921], [-8.501, -2.062, 9.91], [-4.251, -2.017, 9.922], [-8.494, -9.954, 9.865], [-4.246, -9.977, 9.963], [-6.369, -5.97, 9.87], [-2.132, -5.976, 9.871], [-6.377, -13.853, 9.901], [-10.61, -13.862, 9.903], [-8.497, -7.844, 9.889], [-4.246, -7.872, 9.854], [-4.253, 0.09, 9.907], [-0.002, 0.059, 9.884], [-8.498, -4.356, 12.053], [-4.266, -4.114, 11.999], [-8.496, -11.686, 12.016], [-4.244, -12.119, 12.053], [-8.504, -7.531, 12.16], [-4.227, -7.963, 11.986], [-8.484, -15.681, 12.082], [-4.237, -16.041, 12.019], [-6.374, -1.978, 11.934], [-2.125, -1.932, 11.954], [-6.41, -9.76, 11.966], [-10.566, -9.801, 11.967], [-6.172, -6.166, 12.044], [-2.299, -6.136, 12.038], [-6.446, -13.848, 12.115], [-10.564, -13.899, 12.12], [-8.507, -2.293, 11.863], [-4.254, -1.962, 12.128], [-8.492, -9.591, 11.841], [-4.24, -10.046, 12.13], [-6.39, -4.077, 11.947], [-2.156, -4.033, 12.074], [-6.362, -11.82, 11.862], [-10.617, -11.865, 11.86], [-11.318, -12.734, 14.442], [-12.65, -14.942, 14.334], [-14.007, -17.231, 14.433], [-8.414, -3.689, 14.552], [-9.734, -5.962, 14.392], [-11.174, -8.183, 14.268], [-12.677, -10.429, 14.344], [-14.042, -12.745, 14.438], [-15.48, -15.034, 14.357], [-16.934, -17.315, 14.285], [-11.143, -3.722, 14.364], [-12.705, -5.934, 14.098], [-14.174, -8.194, 14.306], [-15.516, -10.513, 14.487], [-16.92, -12.799, 14.386], [-18.371, -15.023, 14.369], [-11.326, -17.235, 14.439], [-14.193, -3.716, 14.424], [-15.614, -5.963, 14.41], [-8.421, -8.303, 14.539], [-9.838, -10.505, 14.482], [-11.29, -11.186, 16.553], [-12.673, -13.462, 16.572], [-14.075, -15.711, 16.555], [-12.672, -17.956, 16.608], [-9.856, -4.439, 16.57], [-11.261, -6.681, 16.504], [-12.671, -8.911, 16.468], [-14.057, -11.193, 16.551], [-15.506, -13.48, 16.547], [-16.919, -15.74, 16.535], [-15.513, -17.983, 16.492], [-12.665, -4.446, 16.463], [-14.087, -6.681, 16.507], [-15.462, -8.955, 16.59], [-16.922, -11.233, 16.573], [-9.842, -13.474, 16.548], [-11.269, -15.709, 16.56], [-18.329, -17.977, 16.516], [-15.499, -4.441, 16.589], [-8.43, -6.705, 16.6], [-9.883, -8.951, 16.585], [-11.258, -12.733, 18.732], [-12.674, -14.991, 18.732], [-14.09, -17.249, 18.732], [-8.426, -3.701, 18.732], [-9.842, -5.959, 18.732], [-11.258, -8.217, 18.732], [-12.674, -10.475, 18.732], [-14.09, -12.733, 18.732], [-15.506, -14.991, 18.732], [-16.922, -17.249, 18.732], [-11.258, -3.701, 18.732], [-12.674, -5.959, 18.732], [-14.09, -8.217, 18.732], [-15.506, -10.475, 18.732], [-16.922, -12.733, 18.732], [-18.338, -14.991, 18.732], [-11.258, -17.249, 18.732], [-14.09, -3.701, 18.732], [-15.506, -5.959, 18.732], [-8.426, -8.217, 18.732], [-9.842, -10.475, 18.732], [-11.258, -11.228, 20.887], [-12.674, -13.486, 20.887], [-14.09, -15.744, 20.887], [-12.674, -18.002, 20.887], [-9.842, -4.453, 20.887], [-11.258, -6.711, 20.887], [-12.674, -8.97, 20.887], [-14.09, -11.228, 20.887], [-15.506, -13.486, 20.887], [-16.922, -15.744, 20.887], [-15.506, -18.002, 20.887], [-12.674, -4.453, 20.887], [-14.09, -6.711, 20.887], [-15.506, -8.97, 20.887], [-16.922, -11.228, 20.887], [-9.842, -13.486, 20.887], [-11.258, -15.744, 20.887], [-18.338, -18.002, 20.887], [-15.506, -4.453, 20.887], [-8.426, -6.711, 20.887], [-9.842, -8.97, 20.887]]}, "structure_relaxed_by_DFT": {"cell_angstrom": [[-8.495, 0.0, 0.0], [-4.248, -15.807, 0.0], [0.0, 0.0, 26.387]], "elements": ["Mo", "Mo", "Mo", "Mo", "Mo", "Mo", "Mo", "Mo", "Mo", "Mo", "Mo", "Mo", "Mo", "Mo", "Mo", "Mo", "N", "N", "N", "N", "N", "N", "N", "N", "Mo", "Mo", "Mo", "Mo", "Mo", "Mo", "Mo", "Mo", "Mo", "Mo", "Mo", "Mo", "Mo", "Mo", "Mo", "Mo", "N", "N", "N", "N", "N", "N", "N", "N", "Mo", "Mo", "Mo", "Mo", "Mo", "Mo", "Mo", "Mo", "Mo", "Mo", "Mo", "Mo", "Mo", "Mo", "Mo", "Mo", "N", "N", "N", "N", "N", "N", "N", "N", "Mo", "Mo", "Mo", "Mo", "Mo", "Mo", "Mo", "Mo", "Mo", "Mo", "Mo", "Mo", "Mo", "Mo", "Mo", "Mo", "N", "N", "N", "N", "N", "N", "N", "N", "Os", "Os", "Os", "Os", "Os", "Os", "Os", "Os", "Os", "Os", "Os", "Os", "Os", "Os", "Os", "Os", "Os", "Os", "Os", "Os", "Os", "Os", "Os", "Os", "Os", "Os", "Os", "Os", "Os", "Os", "Os", "Os", "Os", "Os", "Os", "Os", "Os", "Os", "Os", "Os", "Os", "Os", "Os", "Os", "Os", "Os", "Os", "Os", "Os", "Os", "Os", "Os", "Os", "Os", "Os", "Os", "Os", "Os", "Os", "Os", "Os", "Os", "Os", "Os", "Os", "Os", "Os", "Os", "Os", "Os", "Os", "Os", "Os", "Os", "Os", "Os", "Os", "Os", "Os", "Os", "Os", "Os", "Os", "Os"], "positions_angstrom": [[-10.618, -15.792, 5.732], [-6.37, -15.792, 5.732], [-6.37, -7.889, 5.732], [-2.122, -7.889, 5.732], [-6.371, -3.764, 5.71], [-2.123, -3.764, 5.71], [-6.371, -11.667, 5.71], [-10.619, -11.667, 5.71], [-8.495, -5.934, 5.732], [-4.248, -5.934, 5.732], [-8.495, -13.838, 5.732], [-4.248, -13.838, 5.732], [-8.494, -2.157, 5.711], [-4.247, -2.157, 5.711], [-8.494, -10.06, 5.711], [-4.247, -10.06, 5.711], [-6.372, -5.799, 5.5], [-2.124, -5.799, 5.5], [-6.372, -13.702, 5.5], [-10.62, -13.702, 5.5], [-8.495, -8.026, 5.5], [-4.247, -8.026, 5.5], [-4.247, -0.123, 5.5], [-8.495, -0.123, 5.5], [-8.496, -4.062, 7.729], [-4.248, -4.062, 7.729], [-8.496, -11.965, 7.729], [-4.248, -11.965, 7.729], [-8.496, -7.793, 7.729], [-4.248, -7.793, 7.729], [-8.496, -15.696, 7.729], [-4.248, -15.696, 7.729], [-6.372, -1.866, 7.729], [-2.124, -1.866, 7.729], [-6.372, -9.769, 7.729], [-10.619, -9.769, 7.729], [-6.372, -6.038, 7.729], [-2.124, -6.038, 7.729], [-6.372, -13.941, 7.729], [-10.619, -13.941, 7.729], [-8.496, -1.976, 7.729], [-4.248, -1.976, 7.729], [-8.496, -9.879, 7.729], [-4.248, -9.879, 7.729], [-6.372, -3.952, 7.729], [-2.124, -3.952, 7.729], [-6.372, -11.855, 7.729], [-10.619, -11.855, 7.729], [-6.385, -0.177, 9.95], [-2.109, -0.162, 9.952], [-6.377, -8.057, 9.893], [-10.607, -8.062, 9.892], [-6.336, -3.862, 9.9], [-2.16, -3.866, 9.922], [-6.366, -11.746, 9.879], [-10.612, -11.761, 9.877], [-8.495, -5.794, 9.807], [-4.245, -5.788, 9.873], [-8.492, -13.642, 9.923], [-4.247, -13.719, 9.964], [-8.499, -2.136, 9.905], [-4.246, -2.031, 9.899], [-8.495, -9.969, 9.874], [-4.246, -10.007, 9.933], [-6.366, -5.964, 9.854], [-2.129, -5.968, 9.86], [-6.372, -13.858, 9.904], [-10.615, -13.872, 9.905], [-8.492, -7.882, 9.862], [-4.242, -7.89, 9.859], [-4.249, 0.053, 9.946], [0.001, -0.014, 9.875], [-8.495, -4.317, 12.044], [-4.259, -4.049, 12.021], [-8.492, -11.679, 12.097], [-4.242, -12.06, 12.118], [-8.502, -7.551, 12.141], [-4.23, -7.919, 11.987], [-8.489, -15.622, 12.116], [-4.24, -16.008, 12.033], [-6.363, -1.984, 11.974], [-2.127, -1.937, 11.988], [-6.395, -9.772, 11.977], [-10.584, -9.801, 11.977], [-6.209, -6.133, 12.021], [-2.268, -6.106, 12.022], [-6.387, -13.868, 12.095], [-10.621, -13.899, 12.098], [-8.501, -2.256, 11.859], [-4.249, -1.874, 12.102], [-8.49, -9.596, 11.85], [-4.24, -10.032, 12.072], [-6.391, -4.065, 11.934], [-2.139, -4.019, 12.016], [-6.379, -11.837, 11.846], [-10.601, -11.87, 11.848], [-11.356, -12.711, 14.434], [-12.667, -14.926, 14.288], [-14.027, -17.208, 14.434], [-8.434, -3.665, 14.53], [-9.755, -5.937, 14.391], [-11.181, -8.164, 14.265], [-12.69, -10.407, 14.366], [-14.037, -12.719, 14.433], [-15.51, -14.977, 14.349], [-16.945, -17.28, 14.272], [-11.182, -3.69, 14.363], [-12.715, -5.916, 14.06], [-14.199, -8.166, 14.292], [-15.544, -10.473, 14.481], [-16.931, -12.744, 14.409], [-18.374, -14.968, 14.354], [-11.348, -17.21, 14.436], [-14.193, -3.685, 14.402], [-15.63, -5.937, 14.396], [-8.44, -8.255, 14.523], [-9.84, -10.472, 14.477], [-11.285, -11.164, 16.545], [-12.691, -13.433, 16.578], [-14.104, -15.686, 16.551], [-12.689, -17.931, 16.599], [-9.875, -4.412, 16.558], [-11.266, -6.659, 16.517], [-12.69, -8.878, 16.494], [-14.095, -11.167, 16.546], [-15.519, -13.454, 16.553], [-16.938, -15.717, 16.548], [-15.522, -17.956, 16.483], [-12.689, -4.425, 16.472], [-14.115, -6.659, 16.518], [-15.497, -8.931, 16.581], [-16.938, -11.202, 16.571], [-9.861, -13.449, 16.554], [-11.272, -15.684, 16.555], [-18.352, -17.954, 16.495], [-15.509, -4.413, 16.569], [-8.445, -6.676, 16.593], [-9.883, -8.929, 16.58], [-11.275, -12.71, 18.689], [-12.691, -14.968, 18.689], [-14.107, -17.226, 18.689], [-8.443, -3.678, 18.689], [-9.859, -5.936, 18.689], [-11.275, -8.194, 18.689], [-12.691, -10.452, 18.689], [-14.107, -12.71, 18.689], [-15.523, -14.968, 18.689], [-16.939, -17.226, 18.689], [-11.275, -3.678, 18.689], [-12.691, -5.936, 18.689], [-14.107, -8.194, 18.689], [-15.523, -10.452, 18.689], [-16.939, -12.71, 18.689], [-18.354, -14.968, 18.689], [-11.275, -17.226, 18.689], [-14.107, -3.678, 18.689], [-15.523, -5.936, 18.689], [-8.443, -8.194, 18.689], [-9.859, -10.452, 18.689], [-11.275, -11.205, 20.845], [-12.691, -13.463, 20.845], [-14.107, -15.721, 20.845], [-12.691, -17.979, 20.845], [-9.859, -4.43, 20.845], [-11.275, -6.689, 20.845], [-12.691, -8.947, 20.845], [-14.107, -11.205, 20.845], [-15.523, -13.463, 20.845], [-16.939, -15.721, 20.845], [-15.523, -17.979, 20.845], [-12.691, -4.43, 20.845], [-14.107, -6.689, 20.845], [-15.523, -8.947, 20.845], [-16.939, -11.205, 20.845], [-9.859, -13.463, 20.845], [-11.275, -15.721, 20.845], [-18.354, -17.979, 20.845], [-15.523, -4.43, 20.845], [-8.443, -6.689, 20.845], [-9.859, -8.947, 20.845]]}, "run_times": ["search of a film's placings with PET-MAD (180 atoms): 165 s on 16 vCPUs (AMD EPYC).", "r²SCAN+rVV10 relaxation of a slab, 5 runs (84 to 180 atoms): 200 to 1,873 s each on 16 vCPUs (AMD EPYC, Intel Xeon)."]}